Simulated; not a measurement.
{"formula": "CsTiS2", "space_group": "Ama2", "property": "band gap", "method": {"name": "HSE06, without phonons or spin–orbit coupling", "program": "dft", "known_error": "In our tests on 44 magnetic insulators of 3d metals, HSE06 missed the measured gap, mostly an edge of absorption, by 0.7 eV on average, and was usually too wide."}, "notes": ["Whether the gap is direct is judged in the zone of the magnetic cell, which is twice as large as the crystal's primitive cell and folds its bands.", "HSE06 can hold up moments and open a false gap in a compound that is really a metal, as many with one d electron or a mixed valence are.", "The remaining notes are on the crystal's structure and ground state.", "r²SCAN+rVV10 can choose the wrong magnetic order, or give one to a crystal that really has none."], "caution": "The crystal's structure or ground state is in some doubt; see the notes after the results.", "values": {"band_gap_eV": 1.89, "gap_type": "indirect", "least_direct_gap_eV": 2.02, "sizes_of_the_largest_moments_within_atomic_spheres_μB": {"Ti": 0.74}}, "structure": {"cell": {"a": 5.964, "b": 12.898, "c": 7.219}, "sites": [["Cs", "4b", 0.25, 0.1942, 0], ["Ti", "4a", 0, 0, 0.3813], ["S", "4b", 0.25, 0.1086, 0.538], ["S", "4b", 0.25, 0.4094, 0.694]], "relaxed_in": "r²SCAN+rVV10", "starting_structure": "a calculated one from the Alexandria database"}, "ground_state": {"method": "r²SCAN+rVV10", "program": "dft", "energy_above_hull_meV_per_atom": 87, "band_gap_eV": 0.89, "magnetic_order": "antiferromagnetic", "kind_of_order_is_decided_in_this_method": false}, "notes_on_the_results": {"notes": ["The remaining notes are on the crystal's structure and ground state.", "The magnetic order is undecided, since the lowest states are too close to rank with confidence."]}, "run_times": {"this_property": ["HSE06 single point with band energies (16 atoms, 18 k-points, bands at 7 k-points, spin-polarised): 44 s on 16 vCPUs (AMD EPYC)."]}}